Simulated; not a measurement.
{"formula": "Ba2La2O5", "space_group": "Pnma", "property": "Seebeck coefficient against doping and temperature", "of": {"carriers": "electrons"}, "method": {"name": "Boltzmann equation at a constant relaxation time, on r²SCAN's bands with spin–orbit coupling", "program": "The DFT code and BoltzTraP2 26.3.1", "known_error": "In our only tests with gaps over 1 eV in r²SCAN, on three oxides and TiCoSb, whose gaps reach 2.2 eV, it fell short of all 14 measured coefficients, typically by a third. Our checks add no k-points between the lines that a note describes, so a value can occasionally be off by several times what they show, above all where many bands cross near an edge, as in a supercell."}, "notes": ["Each mass is that of one parabolic band with as many electrons and the same conductivity or Seebeck coefficient.", "The values without an axis are for grains of all orientations side by side.", "While one sign of carrier conducts, the coefficient depends on how the relaxation time changes with energy, and not on its length. The second set of values has scattering in proportion to the density of states, which in doped crystals missed measurements by more, nearly always falling short, and sometimes had the wrong sign.", "The highest power factor is sought among the dopings of 10¹⁷ to 10²¹ per cm³ that give the coefficient the carriers' own sign, and leave the Fermi level within 0.5 eV of the gap.", "Doping only moves the Fermi level in the static crystal's bands, which is crude at 10²¹ per cm³. Phonon drag and polarons are left out, and whether the crystal can be so doped or so heated isn't calculated.", "The remaining notes are on the crystal's structure and ground state.", "The gap in r²SCAN is typically 20 to 30% too narrow, by our tests."], "caution": "The crystal's structure or ground state is in some doubt; see the notes after the results.", "values": {"net_doping_per_cm3": [1e+18, 1e+19, 1e+20, 1e+21], "seebeck_coefficient_microvolt_per_K": {"300 K": [-423, -231, -79, -15], "600 K": [-514, -318, -140, -30], "900 K": [-568, -371, -184, -44]}, "seebeck_coefficient_with_scattering_by_density_of_states_microvolt_per_K": {"300 K": [-375, -186, -46, 3], "600 K": [-460, -264, -89, 11], "900 K": [-509, -312, -125, 10]}, "seebeck_coefficient_by_axis_microvolt_per_K": {"a": {"300 K": [-424, -232, -81, -22], "600 K": [-518, -322, -146, -40], "900 K": [-576, -379, -193, -54]}, "b": {"300 K": [-421, -229, -76, null], "600 K": [-506, -310, -126, null], "900 K": [-549, -351, null, null]}, "c": {"300 K": [-424, -232, -81, -22], "600 K": [-518, -322, -145, -41], "900 K": [-576, -379, -193, -55]}}, "conductivity_over_relaxation_time_1e18_per_ohm_m_s": {"300 K": [0.046, 0.46, 4.2, 22], "600 K": [0.042, 0.42, 3.9, 21], "900 K": [0.038, 0.37, 3.5, 19]}, "conductivity_over_relaxation_time_by_axis_1e18_per_ohm_m_s": {"a": {"300 K": [0.049, 0.48, 4.5, 28], "600 K": [0.045, 0.45, 4.2, 27], "900 K": [0.041, 0.41, 3.9, 25]}, "b": {"300 K": [0.043, 0.42, 3.8, null], "600 K": [0.038, 0.38, 3.3, null], "900 K": [0.032, 0.31, null, null]}, "c": {"300 K": [0.048, 0.47, 4.4, 28], "600 K": [0.044, 0.44, 4.1, 27], "900 K": [0.04, 0.4, 3.8, 25]}}, "fermi_level_above_the_conduction_band_bottom_eV": {"300 K": [-0.06, 0.0, 0.12, 0.44], "600 K": [-0.18, -0.06, 0.1, 0.43], "900 K": [-0.33, -0.15, 0.06, 0.41]}, "conductivity_mass_in_electron_masses": {"300 K": [0.61, 0.61, 0.67, 1.3], "600 K": [0.66, 0.67, 0.72, 1.4], "900 K": [0.75, 0.75, 0.81, 1.5]}, "seebeck_mass_in_electron_masses": {"300 K": [0.58, 0.58, 0.59, 0.51], "600 K": [0.59, 0.59, 0.6, 0.5], "900 K": [0.6, 0.6, 0.6, 0.49]}, "highest_power_factor_over_relaxation_time_1e10_W_per_m_K2_s": {"300 K": 3.0, "600 K": 7.7, "900 K": 12}, "doping_at_that_power_factor_per_cm3": {"300 K": 4e+19, "600 K": 9e+19, "900 K": 1e+20}, "seebeck_coefficient_at_that_power_factor_microvolt_per_K": {"300 K": -138, "600 K": -148, "900 K": -161}, "gap_of_these_bands_eV": 2.84}, "structure": {"cell": {"a": 6.579, "b": 17.229, "c": 6.58}, "sites": [["Ba", "8d", 0.0437, 0.1115, 0.4847], ["La", "4a", 0, 0, 0], ["La", "4c", 0.0596, 0.25, 0.9545], ["O", "4c", 0.4094, 0.25, 0.8643], ["O", "8d", 0.0501, 0.6396, 0.8991], ["O", "8d", 0.2044, 0.5255, 0.2956]], "relaxed_in": "r²SCAN", "starting_structure": "a calculated one from the Alexandria database"}, "ground_state": {"method": "r²SCAN", "program": "dft", "energy_above_hull_meV_per_atom": 70, "magnetic_order": "none"}, "notes_on_the_results": {"notes": ["The bands have a gap of 2.84 eV, against a gap of 2.94 eV without spin–orbit coupling. r²SCAN puts empty f bands too low and filled ones too high, so these results would be unreliable if the narrow f bands of La lay near a band edge, which this calculation doesn't tell.", "The sums count the calculated bands' states within 1.2 eV of the band edges, with BoltzTraP2's limit on the Fermi function's argument (fd._FD_XMAX) set to 60. For the second set, our script finds the mean squared velocity at each energy in bins of 0.005 meV, on up to eight randomly shifted k-meshes.", "BoltzTraP2 interpolated the bands from 396 k-points that symmetry leaves distinct, and misses further points near the edges by about 1 meV. The crystal's lattice planes lie up to 17.2 Å apart, so each k-point near a band edge was put on a line of 16 across the zone, at right angles to those planes. As a check, the sums were repeated with lines of half as many, and with a Fourier series that is smoother from one line to the next, each time with other random shifts. That changes the given tables of Seebeck coefficients and conductivities by 5% or less, with a coefficient's size taken as at least 86 μV/K and at most 500. Any that it changes by over 5%, or doesn't give, is null, as is an axis's coefficient wherever its conductivity is. So is any mass or power factor that rests on one, or itself changes by over 10%, or whose best doping isn't settled.", "The remaining notes are on the crystal's structure and ground state.", "Another structure of this formula, one built by analogy in space group Pbam, lies 12 meV per atom below the crystal."]}, "run_times": {"this_property": ["r²SCAN+SOC single point with band energies, 3 runs (36 atoms, 18 k-points): from 1.8 min (bands at 18 k-points) to 4.8 min (bands at 99 k-points) on 16 vCPUs (Intel Xeon), summing to 9.2 min.", "r²SCAN+SOC single point with band energies, 3 runs (36 atoms, 18 k-points, bands at 95 k-points): 6.7 to 13 min each on 16 vCPUs (Intel Xeon), summing to 30 min.", "BoltzTraP2, band interpolation and Boltzmann transport, 3 runs (36 atoms, 29 bands): from 21 s (215 irreducible k-points) to 34 s (396 irreducible k-points) on 4 vCPUs (AMD EPYC), summing to 83 s.", "Together these used 10 vCPU-hours."]}}